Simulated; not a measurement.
{"formula": "Hf2Ni21B6", "space_group": "Fm-3m", "property": "relaxed structure and formation energy", "method": {"name": "r²SCAN", "program": "dft", "known_error": "On alloys and other crystals with few anions or none in our tests, it missed measured formation enthalpies by 0.05 eV per atom and volumes by 1.5% on average. Its competing phases and elements may have used one too. Put on one zero, their energies agreed within 0.13 meV per atom in nine of ten, but about one magnetic run in fifty ended in another state."}, "notes": ["A learned potential took the relaxation's first steps, and DFT finished it. No distortion of lower symmetry was looked for, except any that an order of spins or orbitals brings, so the crystal may be unstable against one.", "The values with spin–orbit coupling rest on a further run, with no atom moved. All the others leave it out.", "The hull is built from a list of measured and predicted phases of these elements, in the same method. Most of those were relaxed by a learned potential and then loosely by DFT, which in a few left the potential's cell as it was.", "In our tests the cohesive energies of 22 transition metals missed by 0.4 eV per atom on average, and a compound carries its elements' errors in proportion.", "The states at the Fermi level are averaged over about 0.1 eV.", "A label such as Ni1 counts that element's sites, in the structure's order.", "The formation energy is relative to hcp Hf, ferromagnetic fcc Ni and α-rhombohedral B.", "Our list of phases has no other structure of this formula, so none was compared."], "values": {"formation_energy_eV_per_atom": -0.376, "energy_above_hull_meV_per_atom": 0, "cohesive_energy_eV_per_atom": 5.47, "band_gap_eV": 0.0, "states_at_fermi_level_per_eV_per_atom": 0.66, "unenhanced_sommerfeld_coefficient_mJ_per_K2_per_mol_of_atoms": 1.55, "density_g_per_cm3": 9.55, "volume_Å3_per_atom": 9.92, "magnetic_order": "none", "formation_energy_with_spin_orbit_eV_per_atom": -0.377, "band_gap_with_spin_orbit_eV": 0.0, "states_at_fermi_level_with_spin_orbit_per_eV_per_atom": 0.65, "dimensions_of_bonding": 3, "is_polar": false, "nearest_neighbours_Å": {"Ni–B": 2.06, "Ni–Ni": 2.38, "Hf–Ni": 2.46}, "neighbours": {"Hf": "16 Ni (4 at 2.46 and 12 at 2.88 Å)", "Ni1": "12 Ni at 2.51 Å", "Ni2": "3 B at 2.09 Å, 9 Ni (3 at 2.39 and 6 at 2.63 Å) and 1 Hf at 2.46 Å", "Ni3": "2 B at 2.06 Å (151° apart), 10 Ni (1 at 2.38, 5 at 2.51 and 4 at 2.63 Å) and 2 Hf at 2.88 Å", "B": "8 Ni (4 at 2.06 and 4 at 2.09 Å) [BNi₈ square antiprism]"}, "lowest_mixture_of_other_formulas": [{"formula": "Hf3Ni20B6", "space_group": "Fm-3m", "share_of_atoms": 0.667, "formation_energy_eV_per_atom": -0.444, "structure_is_from": "the Materials Project"}, {"formula": "Ni3B", "space_group": "Pnma", "share_of_atoms": 0.276, "formation_energy_eV_per_atom": -0.241, "structure_is_from": "the Materials Project"}, {"formula": "Ni", "share_of_atoms": 0.058}], "energy_above_that_mixture_meV_per_atom": -14}, "structure": {"cell": {"a": 10.479}, "sites": [["Hf", "8c", 0.25, 0.25, 0.25], ["Ni", "4a", 0, 0, 0], ["Ni", "32f", 0.3858, 0.3858, 0.3858], ["Ni", "48h", 0, 0.1696, 0.1696], ["B", "24e", 0.2689, 0, 0]], "relaxed_in": "r²SCAN", "before_relaxation": {"source": "a calculated one from the Materials Project", "space_group": "Fm-3m", "cell": {"a": 10.58}, "sites": [["Hf", "8c", 0.25, 0.25, 0.25], ["Ni", "4a", 0, 0, 0], ["Ni", "32f", 0.386, 0.386, 0.386], ["Ni", "48h", 0, 0.1697, 0.1697], ["B", "24e", 0.2675, 0, 0]]}}, "notes_on_the_results": {"notes": ["The relaxed crystal is itself among the listed phases, one from the Materials Project, and the Materials Project or the COD lists a sample in its space group.", "No lower state came from starting with parallel or opposed spins."]}, "run_times": {"relaxation_and_ground_state": ["r²SCAN single point, 7 runs (29 atoms): from 17 s (3×3×3 k-mesh, spin-polarised) to 63 s (5×5×5 k-mesh, spin-polarised, light settings) on 4 vCPUs (AMD EPYC), summing to 3.7 min.", "r²SCAN single point, 2 runs (58 atoms, 64 k-points, spin-polarised, light settings): 95 s to 1.8 min each on 16 vCPUs (AMD EPYC).", "r²SCAN relaxation (29 atoms, 5×5×5 k-mesh, 6 steps): 27 s on 4 vCPUs (Intel Xeon 6975P-C).", "r²SCAN single point with band energies (29 atoms, 6×6×6 k-mesh, bands at 47 k-points): 20 s on 16 vCPUs (AMD EPYC).", "r²SCAN single point with density of states (29 atoms, 4×4×4 k-mesh, 8×8×8 k-mesh for the density of states): 12 s on 16 vCPUs (AMD EPYC).", "r²SCAN+SOC single point with density of states (29 atoms, 4×4×4 k-mesh, 8×8×8 k-mesh for the density of states): 40 s on 16 vCPUs (AMD EPYC).", "Together these used 90 vCPU-minutes."]}}